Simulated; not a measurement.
{"formula": "C3H5N3O8", "space_group": "Cmc2_1", "property": "electric field gradients and quadrupole couplings", "method": {"name": "r²SCAN+rVV10", "program": "dft", "known_error": "In our tests on 74 crystals, 83 quadrupole couplings of various elements lay typically 10% from the measured ones, and within 25% four times in five, though small ones can be far off."}, "notes": ["The gradients are for atoms at rest. Vzz is the tensor's principal value of largest size. A coupling is the size of eQVzz/h, for the isotope's tabulated quadrupole moment Q (Stone, IAEA, INDC(NDS)-0833, 2021). A site's number counts its element's sites in the structure's order.", "Our tests had no ²H, and no ¹⁴N in a molecule. Where water or a CH₃, NH₃ or NH₄ group turns, a measured coupling is an average, and can be far smaller.", "The remaining notes are on the crystal's structure and ground state.", "In a crystal of molecules, the gap in r²SCAN+rVV10 was typically 35 to 45% narrower than by G₀W₀ in our tests."], "caution": "Some of these results are doubtful; see the notes after them.", "values": {"sites": {"C1": {"Vzz_1e21_V_per_m2": 3.95, "asymmetry": 0.35}, "C2": {"Vzz_1e21_V_per_m2": 4.7, "asymmetry": 0.52}, "H1": {"Vzz_1e21_V_per_m2": 2.61, "asymmetry": 0.04, "isotope": "2H", "quadrupole_coupling_size_MHz": 0.18, "highest_NQR_line_MHz": 0.137}, "H2": {"Vzz_1e21_V_per_m2": 2.66, "asymmetry": 0.09, "isotope": "2H", "quadrupole_coupling_size_MHz": 0.184, "highest_NQR_line_MHz": 0.142}, "H3": {"Vzz_1e21_V_per_m2": 2.65, "asymmetry": 0.11, "isotope": "2H", "quadrupole_coupling_size_MHz": 0.183, "highest_NQR_line_MHz": 0.142}, "O1": {"Vzz_1e21_V_per_m2": -23.1, "asymmetry": 0.49, "isotope": "17O", "quadrupole_coupling_size_MHz": 14.3, "highest_NQR_line_MHz": 4.12}, "O2": {"Vzz_1e21_V_per_m2": -21.5, "asymmetry": 0.65, "isotope": "17O", "quadrupole_coupling_size_MHz": 13.3, "highest_NQR_line_MHz": 3.73}, "O3": {"Vzz_1e21_V_per_m2": -20.1, "asymmetry": 0.86, "isotope": "17O", "quadrupole_coupling_size_MHz": 12.5, "highest_NQR_line_MHz": 3.38}, "O4": {"Vzz_1e21_V_per_m2": 21.3, "asymmetry": 0.75, "isotope": "17O", "quadrupole_coupling_size_MHz": 13.2, "highest_NQR_line_MHz": 3.63}, "O5": {"Vzz_1e21_V_per_m2": -20.2, "asymmetry": 0.89, "isotope": "17O", "quadrupole_coupling_size_MHz": 12.5, "highest_NQR_line_MHz": 3.37}, "N1": {"Vzz_1e21_V_per_m2": -3.13, "asymmetry": 0.04, "Vzz_axis": "at 61° to its shortest bond (to O)", "isotope": "14N", "quadrupole_coupling_size_MHz": 1.55, "highest_NQR_line_MHz": 1.18}, "N2": {"Vzz_1e21_V_per_m2": 2.03, "asymmetry": 0.15, "Vzz_axis": "at 62° to its shortest bond (to O)", "isotope": "14N", "quadrupole_coupling_size_MHz": 1.0, "highest_NQR_line_MHz": 0.788}}}, "structure": {"cell": {"a": 13.913, "b": 9.367, "c": 5.669}, "sites": [["C", "4a", 0, 0.2282, 0], ["C", "8b", 0.088, 0.3018, 0.1023], ["H", "4a", 0, 0.1133, 0.0277], ["H", "8b", 0.0888, 0.4142, 0.054], ["H", "8b", 0.087, 0.2917, 0.2935], ["O", "4a", 0, 0.1443, 0.6097], ["O", "4a", 0, 0.3728, 0.6627], ["O", "8b", 0.1587, 0.0668, 0.2616], ["O", "8b", 0.177, 0.2497, 0.0093], ["O", "8b", 0.2088, 0.4064, 0.5618], ["N", "4a", 0, 0.2496, 0.7353], ["N", "8b", 0.2115, 0.1243, 0.1238]], "relaxed_in": "r²SCAN+rVV10", "starting_structure": "a measured one from the Crystallography Open Database"}, "ground_state": {"method": "r²SCAN+rVV10", "program": "dft", "energy_above_hull_meV_per_atom": 747, "magnetic_order": "none"}, "notes_on_the_results": {"notes": ["By Löwdin's projections, N1's p orbital along the axis of Vzz holds 1.14 electrons, and the two across it 1.04 each on average; N2's p orbital along the axis of Vzz holds 0.99 electrons, and the two across it 1.06 each on average. These counts move charge from anions to cations, so they compare only between sites with like neighbours, and to about 0.03 electron. In our tests an imbalance of under 0.2 electron followed the gradient poorly.", "Where the asymmetry is near 1, Vzz's sign and axis say little.", "The remaining notes are on the crystal's structure and ground state.", "Its volume ends 7% smaller than in the measured structure from which it began. The calculation leaves out thermal and zero-point expansion."]}, "run_times": {"this_property": ["r²SCAN+rVV10 single point with electric field gradients (38 atoms, 120 k-points): 24 s on 16 vCPUs (Intel Xeon).", "r²SCAN+rVV10 single point (38 atoms, 120 k-points): 16 s on 16 vCPUs (AMD EPYC).", "Together these used 11 vCPU-minutes."]}}